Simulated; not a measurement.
{"formula": "Sc5BeAl4", "space_group": "P4/mmm", "property": "optical response and colour of a metal", "method": {"name": "r²SCAN", "program": "dft", "known_error": "In our tests on 21 metals, its reflectance near 633 nm missed the measured one by 4 percentage points in the median, but by 19 to 28 in copper, TiN and AuAl₂, and in an earlier test by 38 in VN."}, "notes": ["The spectrum is that of independent particles, without local fields or spin–orbit coupling. The free electrons' damping isn't calculated, but taken as 0.1 eV. The transitions between bands are smeared by 0.1 eV, and their lifetimes, which would smooth peaks and dips, are left out.", "A reflectance is a flat surface's at normal incidence, and the colour is that of its mirror reflection in daylight. They and ε are means over polarisations. The film is free-standing and has that mean ε, and the sunlight is AM1.5G. The sphere is far smaller than the wavelength, and a value for a range is a mean over photon energy.", "The lowest plasmon is taken as the first energy at which ε₁ rises through zero with an ε₂ under 2, or under 5 if that zero is sharp. The strongest peak of energy loss can lie far higher. Over 8 eV ε₁ often grazes zero, so the plasmon can be many eV wide, and another zero could have counted. Its energy hasn't been tested against measurement."], "structure": {"cell": {"a": 3.227, "c": 17.813}, "sites": [["Sc", "1a", 0, 0, 0], ["Sc", "2g", 0, 0, 0.2083], ["Sc", "2g", 0, 0, 0.4145], ["Be", "1d", 0.5, 0.5, 0.5], ["Al", "2h", 0.5, 0.5, 0.1043], ["Al", "2h", 0.5, 0.5, 0.3122]], "relaxed_in": "r²SCAN", "starting_structure": "a calculated one from the Alexandria database"}, "values": {"unscreened_plasma_energy_of_free_electrons_eV": 3.11, "least_unscreened_plasma_energy_over_polarisations_eV": 2.45, "polarisation_of_plasmon_and_onset": "across c", "lowest_plasmon_eV": 14.55, "interband_onset_eV": null, "reflectance_percent": {"450 nm": 54, "550 nm": 57, "633 nm": 57, "650 nm": 56}, "permittivity_at_633_nm": {"ε1": 1.9, "ε2": 26}, "interband_ε2": {"0.5 eV": 19, "0.75 eV": 18, "1 eV": 21, "1.25 eV": 30, "1.5 eV": 32, "2 eV": 25, "3 eV": 14, "5 eV": 6.4}, "colour_CIELAB": {"L*": 80, "a*": -1, "b*": 2, "C*": 2}, "sunlight_absorbed_by_an_opaque_piece_percent": 45, "daylight_through_a_10_nm_film_percent": 19, "width_of_hyperbolic_range_eV": 0.0, "absorption_of_a_small_sphere_in_water_um2_per_um3": {"400 to 700 nm": 14, "700 to 1350 nm": 3.8}, "mean_interband_ε2_from_800_to_2500_nm": 24}, "ground_state": {"method": "r²SCAN", "program": "dft", "energy_above_hull_meV_per_atom": 24, "magnetic_order": "none"}, "notes_on_the_results": {"notes": ["The free electrons' plasma energy is 3.11 eV (3.4 across c and 2.4 along c). The plasmon is given for light polarised across c, where the crystal conducts best. That polarisation's ε₁ first rises through zero at 0.62 eV, but with an ε₂ of 11 that is too damped to count as a plasmon. The lowest zero that is sharp, or has little loss, is the plasmon at 14.55 eV.", "Up to 8 eV, the mean ε₂ of the transitions between bands has local peaks of 34 at 1.4 eV and 10 at 6.1 eV. For light polarised across c, the ε₂ of the transitions between bands is already over 1 at 0.3 eV, the lowest energy that is looked at, so no onset is given. A clear window, in which it stays under 1 just above the plasmon, is looked for only where the plasmon lies under 5 eV.", "Between 0.5 and 5 eV, a small sphere of it in water absorbs with its most prominent peak at 4.60 eV, where its cross-section for each volume is 75 μm² per μm³ and ε is −1.9 + 6.1i for the polarisation that absorbs most. The sphere's plasmon needs ε₁ near −3.5 and a small ε₂.", "From 5.06 eV to 5.46 eV, ε₁ is negative for one polarisation and positive for another, and that is the widest of several such stretches. But to count as hyperbolic it has to be larger in size than ε₂ in both, and no such range is 0.05 eV wide. Within that stretch it comes nearest at 5.28 eV, where ε is −0.50 + 7.0i across c and 0.75 + 5.7i along c."]}, "run_times": {"this_property": ["r²SCAN single point with independent-particle optics (10 atoms, 392 k-points, 117 bands, k·p interpolation between the k-points): 1.7 min on 4 vCPUs (Intel Xeon)."]}}